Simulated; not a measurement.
{"formula": "W3Al", "space_group": "Cmmm", "property": "orbital make-up of the electronic states", "method": {"name": "r²SCAN, with Löwdin's projections of the states", "program": "our DFT code", "known_error": "In our tests on 61 crystals, our DFT code and VASP agreed within 0.05 eV on a centre and 1 point on a share nine times in ten, but another choice of orbitals often changes a share by 10 to 60% of itself, and typically moves a centre by 0.1 eV, or by 0.3 for an early metal's d and 0.7 for a metal's p."}, "notes": ["Our DFT code projects the states on free atoms' orbitals, made orthogonal by Löwdin's method, and our own script averages over energy, so counts and shares are approximate.", "A shell's centre is the mean energy of the middle 80% of its filled states, over all its element's atoms, and its marks are the means around their 10% and 90% points. Its count includes its share of the bonds, so a formally empty shell has one too.", "Energies are from the Fermi level, and states are counted down to −17 eV. A shell may have gaps between its marks, so its centre is a mean and needn't be a level. Weight in a distant band can pull a mark far out, and the centre too.", "Densities of states are of both spins, and are converged to about 5%, except beside narrow peaks and in dips. Those at the Fermi level are averaged over about 0.1 eV, so beside a steep edge they take in its tail.", "The rest of the states lies in shells that aren't named, such as most elements' outer s, or in no orbital, as between the atoms. Most metals' empty p shells aren't projected on, so their neighbours' counts and shares take in part of that weight.", "These states are calculated without spin–orbit coupling, which would split W 5d."], "caution": "The crystal's structure or ground state is in some doubt; see the notes after the results.", "structure": {"cell": {"a": 3.194, "b": 4.468, "c": 8.738}, "sites": [["W", "2a", 0, 0, 0], ["W", "4l", 0, 0.5, 0.2532], ["Al", "2d", 0, 0, 0.5]], "relaxed_in": "r²SCAN", "starting_structure": "a calculated one from the Alexandria database"}, "values": {"filled_shells": {"W 5d": {"electrons_per_atom": 5.0, "centre_eV": -3.13, "lower_mark_eV": -5.5, "upper_mark_eV": -1.1}, "Al 3p": {"electrons_per_atom": 2.3, "centre_eV": -4.28, "lower_mark_eV": -8.2, "upper_mark_eV": -1.4}}, "states_at_the_fermi_level_per_eV_per_atom": 0.4, "mean_states_per_eV_per_atom_in_ranges_from_the_fermi_level": {"−1.5 to 0 eV": 0.48, "−0.3 to 0 eV": 0.4, "0 to 0.3 eV": 0.39, "0 to 1.5 eV": 0.58}, "shares_at_the_fermi_level_percent": {"W 5d": 84, "Al 3p": 4, "the rest": 12}, "states_at_the_fermi_level_per_eV_per_atom_of_its_element": {"W 5d": 0.45, "Al 3p": 0.071}}, "ground_state": {"method": "r²SCAN", "program": "our DFT code", "energy_above_hull_meV_per_atom": 83, "magnetic_order": "none"}, "notes_on_the_results": {"notes": ["Within 1.5 eV of the Fermi level the density of states, per eV and atom and averaged over about 0.1 eV, is highest (0.83) at the upper end of that range. Within 1.5 eV of the Fermi level it is lowest (0.35) at −0.35 eV.", "The remaining notes are on the crystal's structure and ground state.", "The crystal lies 83 meV per atom above another structure of this formula, one built by analogy with a form of Mo₃Al, in space group Pm-3n."]}, "run_times": {"this_property": ["Our DFT code, r²SCAN single point with density of states (4 atoms, 784 k-points, 5,000-point k-mesh for the density of states): 39 s on 4 vCPUs (Intel Xeon)."]}}